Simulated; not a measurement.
{"formula": "SnNb2O6", "space_group": "C2/c", "property": "the gap in a hybrid whose exact exchange follows the crystal's screening at every distance", "method": {"name": "a range-separated dielectric-dependent hybrid, starting from the crystal as relaxed in r²SCAN", "program": "dft", "run_in": "DD-RSH-CAM with spin–orbit coupling", "in_general": "DD-RSH-CAM (Chen et al., 2018, Phys. Rev. Materials 2, 073803) has full exact exchange at short range, and at long range a share 1/ε∞, by r²SCAN. Elements beyond Ni bring spin–orbit coupling, except beside some lanthanides. Zero-point motion is omitted. On 37 semiconductors without O or Cu, at measured cells, its mean error was 0.16 eV, and plain HSE06's 0.22. Many oxides' gaps are 0.5 to 1 eV too wide. The DFT code gives the permittivity, the screening and the levels. Our own scripts fit the range, and find the band edges, taking levels between the k-mesh's points from a like hybrid of shorter range.", "caveats": ["Where a band edge is made of d levels whose shell isn't full, DD-RSH-CAM's gap can be far too wide: by 1 to 3 eV in the monoxides from MnO to NiO (Liu et al., 2020, J. Phys.: Condens. Matter 32, 015502). In our tests it is 0.7 eV too wide in TiO₂, whose shell is empty, and in LiCoO₂, whose cobalt has no moment, it is 6.5 eV where HSE06 gives 4.2."]}, "notes": ["The DFT code calculated the crystal as relaxed in r²SCAN, with no atom moved, and made its orbitals self-consistent in the dielectric-dependent hybrid DD-RSH-CAM. Here its share of exact exchange falls from 100% at short range to 16.1% at long range, and the rest is PBE's. The share is half way down when two electrons are 0.35 Å apart.", "Where a band edge is made of d levels whose shell isn't full, DD-RSH-CAM's gap can be far too wide: by 1 to 3 eV in the monoxides from MnO to NiO (Liu et al., 2020, J. Phys.: Condens. Matter 32, 015502). In our tests it is 0.7 eV too wide in TiO₂, whose shell is empty, and in LiCoO₂, whose cobalt has no moment, it is 6.5 eV where HSE06 gives 4.2."], "values": {"band_gap_by_DD-RSH-CAM_in_eV": 2.82, "excess_of_the_least_direct_gap_over_the_band_gap_by_DD-RSH-CAM_in_eV": 0.15, "electronic_permittivity_by_r²SCAN": 6.22, "inverse_range_of_the_screening_in_Å⁻¹": 1.36}, "structure": {"cell": {"a": 17.168, "b": 4.892, "c": 5.586, "beta": 91.4}, "sites": [["Sn", "4e", 0, 0.2273, 0.25], ["Nb", "8f", 0.1699, 0.2407, 0.6749], ["O", "8f", 0.0729, 0.0804, 0.5931], ["O", "8f", 0.1435, 0.4605, 0.9267], ["O", "8f", 0.2192, 0.0607, 0.3508]], "relaxed_in": "r²SCAN", "starting_structure": "a measured one from the Crystallography Open Database"}, "notes_on_the_results": {"notes": ["The share at long range is the inverse of the electronic permittivity, which by perturbation theory in r²SCAN is 6.22, the mean of the principal values 5.58, 6.04 and 7.03.", "The inverse range, μ = 1.36 Å⁻¹, is fitted to the screening, as calculated at 982 wavevectors in the random-phase approximation on r²SCAN's bands.", "Band gap in DD-RSH-CAM, with spin–orbit coupling: 2.82 eV, indirect, from the zone-boundary point k = (1, 0, 0) to a point near k = (0.97, 0.28, 0.17). The least direct gap is 2.98 eV, at a point near k = (0.99, 0.21, 0.05). Without the coupling the band gap is 2.83 eV. Here k is in the reciprocal axes of the conventional cell."]}, "run_times": {"this_calculation": ["r²SCAN DFPT permittivity and Born charges with their ground state (18 atoms, 72 k-points, further k-points of its own for the field's response): 16 s on 16 vCPUs (AMD EPYC).", "RPA@r²SCAN dielectric matrix at one q-point with its ground state (18 atoms, 6 k-points, 978 empty bands, 150 eV screening cutoff): 25 s on 16 vCPUs (AMD EPYC).", "DD-RSH-CAM single point (18 atoms, 36 k-points): 41 s on 16 vCPUs (AMD EPYC).", "DD-RSH-CAM's screened stand-in single point with band energies (18 atoms, 36 k-points, bands at 6 k-points): 53 s on 16 vCPUs (AMD EPYC 9R45).", "r²SCAN+SOC single point with band energies (18 atoms, 32 k-points, with a search for the band edges over many further k-points): 13 s on 16 vCPUs (AMD EPYC).", "DD-RSH-CAM+SOC single point (18 atoms, 36 k-points): 11 min on 16 vCPUs (AMD EPYC).", "DD-RSH-CAM's screened stand-in+SOC single point with band energies (18 atoms, 36 k-points, bands at 3 k-points): 3.6 min on 32 vCPUs (AMD EPYC).", "Together these used 5.4 vCPU-hours."]}}